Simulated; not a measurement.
{"formula": "Tl2MnF4", "space_group": "I4/mmm", "property": "relaxed structure and formation energy", "method": {"name": "r²SCAN+U (U = 1.7 eV on Mn)", "program": "our DFT code", "known_error": "On oxides and halides with a U in our tests, it missed measured formation enthalpies by 0.03 eV per atom and volumes by 1% on average. Its competing phases and elements may have used any of our builds. Put on one zero, their energies agreed within 0.13 meV per atom in nine of ten, but about one magnetic run in fifty ended in another state."}, "notes": ["A learned potential took the relaxation's first steps, and DFT finished it. No distortion of lower symmetry was looked for, except any that an order of spins or orbitals brings, so the crystal may be unstable against one.", "The values with spin–orbit coupling rest on a further run, with no atom moved and the spins started along c. All the others leave it out. In our tests on six compounds, our DFT code and VASP differed by 0.01 eV per atom on average in the coupling's effect on the formation energy.", "The hull is built from a list of measured and predicted phases of these elements, in the same method. Most of those were relaxed by a learned potential and then loosely by DFT, which in a few left the potential's cell as it was.", "The energies of the metals with a U, and of O₂, F₂ and Cl₂, each have a shift that is fitted to measured formation enthalpies.", "In our tests on fluorides of Cr and Co, the method favoured the metal's higher valence by about 0.2 eV per metal atom, which bears on the energy above the hull.", "A label such as F1 counts that element's sites, in the structure's order.", "The formation energy is relative to hcp Tl, Mn's fitted energy and F₂'s fitted energy.", "Our list of phases has no other structure of this formula, so none was compared.", "Its gap is called direct or indirect in the zone of the magnetic cell, which is twice as large as the crystal's primitive cell and folds its bands.", "In our tests on five chlorides and bromides, the gap in r²SCAN with a U was up to 1.5 eV too narrow. We have tested no fluoride, whose gap may be several eV too narrow.", "With spin–orbit coupling a gap in r²SCAN+U is usually too narrow, so it needn't be nearer the real one than the gap without.", "r²SCAN+U can choose the wrong magnetic order, or give one to a crystal that really has none."], "structure": {"cell": {"a": 4.211, "c": 13.863}, "sites": [["Tl", "4e", 0, 0, 0.35], ["Mn", "2a", 0, 0, 0], ["F", "4c", 0, 0.5, 0], ["F", "4e", 0, 0, 0.1521]], "relaxed_in": "r²SCAN+U (U = 1.7 eV on Mn)", "before_relaxation": {"source": "a guess, made by putting other elements into another crystal's structure, and relaxing or resizing it with learned potentials", "space_group": "I4/mmm", "cell": {"a": 4.179, "c": 14.017}, "sites": [["Tl", "4e", 0, 0, 0.3481], ["Mn", "2a", 0, 0, 0], ["F", "4c", 0, 0.5, 0], ["F", "4e", 0, 0, 0.1512]]}}, "values": {"formation_energy_eV_per_atom": -2.367, "energy_above_hull_meV_per_atom": 18, "band_gap_eV": 2.56, "gap_is_direct": false, "least_direct_gap_eV": 2.6, "density_g_per_cm3": 7.29, "volume_Å3_per_atom": 17.56, "magnetic_order": "antiferromagnetic", "kind_of_order_is_decided_in_this_method": true, "net_moment_μB_per_formula_unit": 0.0, "formation_energy_with_spin_orbit_eV_per_atom": -2.311, "band_gap_with_spin_orbit_eV": 2.38, "dimensions_of_bonding": 3, "is_polar": false, "nearest_neighbours_Å": {"Mn–F": 2.11, "Tl–F": 2.74}, "neighbours": {"Tl": "9 F (1 at 2.74, 4 at 2.96 and 4 at 2.98 Å)", "Mn": "6 F at 2.11 Å [MnF₆ octahedron]", "F1": "2 Mn at 2.11 Å (180° apart) and 4 Tl at 2.96 Å", "F2": "1 Mn at 2.11 Å and 5 Tl (1 at 2.74 and 4 at 2.98 Å)"}, "shortest_distances_of_other_pairs_Å": {"Tl–Mn": 3.63}, "lowest_mixture_of_other_formulas": [{"formula": "TlMnF3", "space_group": "Pm-3m", "share_of_atoms": 0.714, "formation_energy_eV_per_atom": -2.581, "structure_is_from": "the Materials Project"}, {"formula": "TlF", "space_group": "Pbcm", "share_of_atoms": 0.286, "formation_energy_eV_per_atom": -1.893, "structure_is_from": "the Materials Project"}], "energy_above_that_mixture_meV_per_atom": 18}, "notes_on_the_results": {"notes": ["Through its 9 F, Tl shares faces with 5 Tl and 4 Mn, edges with 4 Tl, and corners with 8 Tl and 1 Mn. Through its 6 F, Mn shares faces with 8 Tl, and corners with 2 Tl and 4 Mn (Mn–F–Mn 180°).", "The relaxed crystal is itself among the listed phases, one built by analogy with a form of Tl₂NiF₄.", "Occupations of the d shells' natural orbitals, out of 1 for each spin, with U = 1.7 eV on Mn: Mn, majority 1.00 × 3, 0.99 × 2 and minority 0.08, 0.07, 0.03 × 2, 0.02."]}, "run_times": {"relaxation_and_ground_state": ["The learned potential PET-OMat, first guess at the structure, which DFT may not use (7 atoms): 8 s on 4 vCPUs (Intel Xeon).", "Our DFT code, r²SCAN+U single point, 5 runs (spin-polarised): from 5 s (7 atoms, 72 k-points) to 8 s (14 atoms, 36 k-points, light settings) on 4 vCPUs, summing to 34 s.", "Our DFT code, r²SCAN+U relaxation (7 atoms, 72 k-points, spin-polarised, 6 steps): 10 s on 4 vCPUs (Intel Xeon).", "Our DFT code, r²SCAN+U relaxation, 2 runs (spin-polarised): 7 s (7 atoms, 400 k-points, 2 steps) and 14 s (14 atoms, 200 k-points, 4 steps) on 16 vCPUs (AMD EPYC).", "Our DFT code, r²SCAN+U single point with band energies, 3 runs (14 atoms, 200 k-points, spin-polarised): from 6 s (bands at 10 k-points) to 15 s (bands at 63 k-points) on 16 vCPUs (AMD EPYC), summing to 34 s.", "Our DFT code, r²SCAN+U single point with band energies (14 atoms, 36 k-points, bands at 13 k-points, spin-polarised): 15 s on 4 vCPUs (AMD EPYC).", "Our DFT code, r²SCAN+U+SOC single point with band energies, 2 runs (14 atoms, 36 k-points): 15 s (bands at 13 k-points) and 27 s (with a search for the band edges over many further k-points) on 16 vCPUs.", "Together these used 30 vCPU-minutes."]}}